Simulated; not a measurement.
{"film": "amorphous In₂O₃", "defect": "one added H", "method": "Plane-wave PAW DFT in VASP 6.6.1, with the potentials In_d, Ga_d_GW, Zn, O and H, at 450 eV, in a periodic amorphous cell of about 72 metal atoms, made self-consistent at the one k-point (¼, ¼, ¼). Each run begins with a rough one in PBEsol, which in a charged cell gives a BRMIX warning, as it starts from neutral atoms. Every run is a single point at a structure that r²SCAN relaxed in our DFT code, in a cell that a learned potential had quenched. A defect's structure is a minimum from a search about one site. It needn't be the lowest there, nor its charge the stable one. The cell has one defect for about 100 O, and a uniform background cancels any charge. Its O are matched to the perfect film's by the least movement, which also names any vacant site, and a distance from the defect is from the nearest of that site and its H. r²SCAN and LAK are meta-GGAs, and HSE06 is a screened hybrid. A shift is a core electron's binding energy, as XPS sees it, less its element's mean in the perfect cell. An initial-state shift has no hole, and is that of the depth of r²SCAN's 1s level, for the metals too. A shift with the hole comes from the cost in total energy of taking an electron from one atom's O 1s, In 3d, Ga 2p or Zn 2p shell and out of the cell, while the valence electrons relax, without spin, and the atoms and the other core electrons are held. That cost less the 1s level's depth is set against its mean over eight O, or two atoms of that metal, drawn at random from the perfect cell, and the difference is added to the initial-state shift. A defect's cell is aligned with the perfect one on the levels of the half of the atoms that lie furthest from the defect. The atoms described are any hydroxyl's O, the nearest metal to any H on metal and, where electrons are trapped, the nearby metal or pair of metals whose spheres gain most s electrons in r²SCAN. Beside an H, those must also match the metals that hold the electrons in our DFT code. If that leaves no O or no metal, the most changed one is added, which is that within 4 Å whose 1s level the defect moves most, up or down. In, Ga and Zn count as bonded to O within 2.65, 2.35 and 2.5 Å, and to H within 2.45, 2.2 and 2.25, and H to O within 1.3.", "film's_making": "The film is modelled by 7 cubic, periodic and stoichiometric cells of 180 atoms, with no surface and no hydrogen of their own. A learned potential cooled each from a melt, at 30 K/ps from 1,900 to 700 K, at no pressure. Most compositions were cooled more slowly, but those like this one then tend to crystallise. 5 more of this film's cells were dropped for beginning to crystallise. r²SCAN relaxed the cells to zero pressure, though a cube keeps a shear stress of about 1 GPa, and aged them: it put a vacancy (neutral, and +2) or a proton at each O, or a hydride beside each metal atom, relaxed, undid that and relaxed again, and kept any form that was over 0.04 eV lower with no O–O or metal–metal bond. A wider search can still find lower ones. A sputtered or ALD film isn't made so, and its structure may differ.", "known_errors": "An initial-state shift can have the wrong sign beside a defect: in our first 450 or so defects, r²SCAN's hole added 0.4 to 1.0 eV at a hydroxyl, and took 0.3 to 1.0 eV from a metal with trapped electrons, 0.2 ± 0.1 from a hydride's metal and 0.1 ± 0.2 from an O beside a vacancy. Beside a charged defect that was alone, with no free carriers, the shifts would be roughly 0.2 eV higher for each positive charge and lower for each negative one, which can be 100% of them, and that isn't added. The few drawn atoms leave the zero of the shifts with a hole unsure by about 0.04 eV, or 8% of a shift of 0.5 eV. In five defects' cells, a cutoff of 600 eV or four k-points moved r²SCAN's shifts by at most 0.01 eV, or 2% of their mean size. Between gases, such shifts were within about 5% of those of PySCF with all electrons, though each metal had only two or three gases. No larger cell was tried, and no second code has repeated a film.", "lab_check": "Against hydroxyls' measured O 1s shifts in eight crystalline hydroxides and oxyhydroxides, r²SCAN's were 14% (0.16 eV) off on average, mostly too small, which passes our bar of 25%. LAK's and HSE06's were 12% off. In amorphous InGaZnO₄, ZnGa₂O₄ and ZnAl₂O₄, seven separations of O 1s from a metal's line, less the same in that metal's own oxide, were 92% (0.23 eV) off in r²SCAN, which misses that bar, though the sources themselves scatter by 0.1 to 0.3 eV. The shifts of metal–metal bonds in GaSe and InSe had the right sign and were 33% too small, but are too few for a test. No shift at a vacancy or a hydride was checked.", "series": "XPS shifts: added H atoms in amorphous In₂O₃", "cell": {"name": "cell 1, site 159", "atoms_with_no_defect": "In72 O108", "side_Å": 13.46, "film's_density_g/cm³": 6.77}, "charge": "−1", "hydrogen_is": "a hydroxyl", "atoms_within_4_Å_of_the_defect_or_described_below,_by_their_numbers_in_this_cell,_xyz_in_Å": "H 180: 0.00 0.00 0.00; O 85: -0.71 -0.05 0.69; O 116: 1.49 -0.45 -0.94; In 52: 0.43 -0.04 2.56; In 32: -1.96 -1.88 -0.13; In 8: -2.76 1.03 0.40; O 110: -2.57 0.08 -1.55; O 136: 1.45 -1.79 1.98; O 83: 0.45 2.12 -2.34; In 55: 2.61 -1.85 0.20; O 165: -0.82 -2.61 -1.69; In 57: 0.91 -1.78 -2.55; In 14: 2.22 1.09 -2.17; O 88: -1.75 2.91 0.43; In 59: 0.20 3.28 1.29; In 17: -1.32 1.21 -3.06; O 159: -0.28 2.10 3.04; O 117: -3.44 -0.85 1.10; O 114: -1.63 -2.94 1.58; O 102: -0.74 -0.72 -3.84; In 56: 3.05 2.59 1.29", "about_this_form": ["In r²SCAN this form's highest filled level lies over the conduction edge or within 0.3 eV of it, so in a larger cell the band may take its electrons.", "Its H is bonded as at charge +1, and metals nearby trap the two further electrons. Except in Ga-rich films with no In, such forms nearly always lie over their site's form at +1 in HSE06, even with the Fermi level at the conduction edge.", "The film doesn't go back once this defect is undone, so its changes include a lasting rearrangement."], "atoms": [{"line": "O 1s of atom 85", "is": "a hydroxyl's O", "neighbours_(and_how_many_O_each_metal_has)": "In at 2.19 Å (5 O), In at 2.34 Å (6 O), In at 2.37 Å (6 O); H at 0.992 Å", "from_the_defect_Å": 0.99, "in_the_perfect_film": "In at 2.15 Å (6 O), In at 2.15 Å (5 O), In at 2.22 Å (6 O), In at 2.60 Å (5 O)", "moved_from_there_Å": 0.28, "initial-state_shift_in_r²SCAN_eV": 0.96, "of_which_the_change_from_the_perfect_film_eV": 1.33, "shift_with_the_hole_eV": {"r²SCAN": 1.56, "LAK": 1.69, "HSE06": 1.55}}, {"line": "In 3d of atom 59", "is": "a metal with a share of the trapped electrons", "neighbours": "O at 2.16, 2.17, 2.26 and 2.28 Å; nearest metal In at 2.93 Å", "from_the_defect_Å": 3.53, "in_the_perfect_film": "O at 2.02, 2.07, 2.11, 2.29 and 2.60 Å; nearest metal In at 3.20 Å", "moved_from_there_Å": 1.57, "s_electrons_gained_in_r²SCAN": 0.1, "initial-state_shift_in_r²SCAN_eV": 0.51, "of_which_the_change_from_the_perfect_film_eV": 0.31, "shift_with_the_hole_eV": {"r²SCAN": -0.22, "LAK": -0.26, "HSE06": -0.28}}, {"line": "In 3d of atom 56", "is": "a metal with a share of the trapped electrons", "neighbours": "O at 2.18, 2.20, 2.25 and 2.29 Å; nearest metal In at 2.93 Å", "from_the_defect_Å": 4.2, "in_the_perfect_film": "O at 2.10, 2.17, 2.18, 2.20, 2.32 and 2.52 Å; nearest metal In at 3.37 Å", "moved_from_there_Å": 0.2, "s_electrons_gained_in_r²SCAN": 0.1, "initial-state_shift_in_r²SCAN_eV": 0.44, "of_which_the_change_from_the_perfect_film_eV": 0.42, "shift_with_the_hole_eV": {"r²SCAN": -0.24, "LAK": -0.28, "HSE06": -0.3}}], "other_atoms_within_4_Å": {"columns": "the atom (and its neighbours), its distance from the defect in Å, its initial-state shift in r²SCAN, and the change in that from the perfect film, in eV", "rows": ["O 116 (In3) 1.81 0.07 0.47", "In 52 (5 O) 2.60 0.28 0.55", "In 32 (6 O) 2.72 -0.05 0.14", "In 8 (6 O) 2.97 0.35 0.43", "O 110 (In4) 3.00 0.12 0.09", "O 136 (In3) 3.04 0.20 0.29", "O 83 (In3) 3.19 -0.68 -0.63", "In 55 (5 O) 3.21 0.25 0.34", "O 165 (In3) 3.21 -0.22 0.10", "In 57 (6 O) 3.24 -0.10 0.05", "In 14 (6 O) 3.29 -0.22 -0.02", "O 88 (In4) 3.42 0.40 0.16", "In 17 (6 O) 3.54 -0.12 0.04", "O 159 (In4, was In3) 3.71 -0.05 0.06", "O 117 (In4) 3.71 0.19 -0.06", "O 114 (In3) 3.71 -0.30 0.18", "O 102 (In4) 3.98 0.31 0.09"]}, "initial-state_shifts_in_r²SCAN_of_the_cell's_107_O_other_than_a_hydroxyl's": {"mean_change_from_the_perfect_film_of_the_10_within_4_Å_eV": 0.08, "greatest_eV": {"here": 0.69, "at_the_same_sites_in_the_perfect_film": 0.79}, "number_over_+0.8_eV": {"here": 0, "at_the_same_sites_in_the_perfect_film": 0}}, "rough_addition_to_the_shifts_beside_the_defect_if_it_were_alone,_with_no_background_or_free_carriers,_as_a_point_charge_in_the_film's_calculated_static_permittivity_eV": -0.16, "mean_seconds_for_one_hole_on_16_vCPUs,_with_the_last_two_starting_from_r²SCAN's_orbitals": {"the start in PBEsol": 271, "r²SCAN": 396, "LAK": 612, "HSE06": 2360}, "run_times": ["r²SCAN ground state, with core levels and field gradients, in VASP, 2 runs (180 to 181 atoms): 573 to 620 s each on 16 vCPUs (Intel Xeon).", "single points with a core hole in r²SCAN, then LAK, then HSE06, in VASP, 3 runs (181 atoms): 2,755 to 4,182 s each on 16 vCPUs (AMD EPYC, Intel Xeon).", "LAK ground state, with core levels and field gradients, in VASP (181 atoms): 835 s on 16 vCPUs (AMD EPYC).", "HSE06 ground state, with core levels and field gradients, in VASP (181 atoms): 3,103 s on 16 vCPUs (AMD EPYC)."]}